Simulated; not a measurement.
{"formula": "Cs2ZnGeS4", "space_group": "Fddd", "property": "spin–orbit splittings at the band edges", "method": {"name": "r²SCAN with spin–orbit coupling", "program": "dft", "known_error": "In our tests on 11 semiconductors with no atom heavier than tellurium, r²SCAN's split-off energies were typically 5% under the measured ones (in Carrier and Wei, arXiv:cond-mat/0403409), while its gaps are usually too narrow, and its spin splittings have had only one test against measurement (Sakano et al., arXiv:1205.3005)."}, "notes": ["The bands, and so the gap, were made self-consistent with spin–orbit coupling, with no atom moved.", "The crystal has an inversion, which with time reversal keeps every level twofold, so no band's spins are split.", "Coordinates of k are in the reciprocal axes of the conventional cell.", "The remaining notes are on the crystal's structure and ground state.", "The gap in r²SCAN+rVV10 is typically 20 to 30% too narrow, by our tests."], "structure": {"origin_choice": 2, "cell": {"a": 5.941, "b": 13.399, "c": 24.167}, "sites": [["Cs", "16g", 0.125, 0.125, 0.446], ["Zn", "8a", 0.125, 0.125, 0.125], ["Ge", "8b", 0.125, 0.125, 0.625], ["S", "32h", 0.1085, 0.2845, 0.9265]], "relaxed_in": "r²SCAN+rVV10", "starting_structure": "a calculated one from the Alexandria database"}, "values": {"r²SCAN_gap_without_the_coupling_eV": 3.23, "r²SCAN_gap_with_the_coupling_eV": 3.23, "valence_top_at": "near k = (0.5, 0, 0)", "conduction_bottom_at": "Γ", "valence_spin_splitting_meV": 0, "valence_spin_splitting_coefficient_α_eV_Å": 0, "conduction_spin_splitting_meV": 0, "conduction_spin_splitting_coefficient_α_eV_Å": 0}, "ground_state": {"method": "r²SCAN+rVV10", "program": "dft", "energy_above_hull_meV_per_atom": 0, "magnetic_order": "none"}, "notes_on_the_results": {"notes": ["Without the coupling, neither edge is a threefold level that lies clear of the other bands, so no split-off energy is given."]}, "run_times": {"this_property": ["r²SCAN single point, 2 runs (16 atoms): 13 s (20 k-points) and 18 s (80 k-points) on 4 vCPUs (Intel Xeon).", "r²SCAN single point with band energies (16 atoms, 20 k-points, bands at 45 k-points): 12 s on 16 vCPUs (Intel Xeon).", "r²SCAN single point with band energies, 2 runs (16 atoms, 20 k-points): 22 s (bands at 15 k-points) and 30 s (bands at 19 k-points) on 4 vCPUs (Intel Xeon).", "r²SCAN+SOC single point with band energies (16 atoms, 20 k-points, with a search for the band edges over many further k-points): 36 s on 16 vCPUs (Intel Xeon).", "Together these used 18 vCPU-minutes."]}}